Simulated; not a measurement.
{"formula": "CaRu2O6", "space_group": "P-31m", "property": "magnetic ordering temperature, exchange couplings and magnons", "method": {"name": "r²SCAN linear response, with a classical Monte Carlo", "program": "The DFT code and UppASD 6.0.2"}, "notes": ["The spins are turned slightly, with all the electrons free to relax, and the energy is mapped on E = −Σ J e·e over pairs of unit vectors, so a positive J favours parallel spins.", "The magnons are from linear spin-wave theory without anisotropy.", "The Curie–Weiss temperature is much rougher than an ordering temperature, and can have the wrong sign where couplings compete.", "A coupling's neighbours are the number of such pairs that an atom of its first site has, on average.", "With the same couplings, quantum spins S would have mean-field and Curie–Weiss temperatures (S + 1)/S times as large as these classical ones.", "The remaining notes are on the crystal's structure and ground state.", "r²SCAN can choose the wrong magnetic order, or give one to a crystal that really has none."], "caution": "The crystal's structure or ground state is in some doubt; see the notes after the results.", "values": {"neel_temperature_K": 279, "mean_field_temperature_K": 618, "curie_weiss_temperature_K": -782, "model_keeps_the_order": true, "magnon_bandwidth_meV": 117, "fastest_magnon_speed_km_per_s": 43, "slowest_magnon_speed_km_per_s": 10, "mean_spins_with_what_they_induce_μB": {"Ru": 2.56}, "chief_couplings": [{"pair": "Ru–Ru", "distance_Å": 2.99, "neighbours": 3, "spins": "opposed", "J_meV": -55.3}, {"pair": "Ru–Ru", "distance_Å": 4.9, "neighbours": 2, "spins": "opposed", "J_meV": -1.1}, {"pair": "Ru–Ru", "distance_Å": 5.18, "neighbours": 6, "spins": "parallel", "J_meV": -3.3}, {"pair": "Ru–Ru", "distance_Å": 5.98, "neighbours": 3, "spins": "opposed", "J_meV": -3.4}]}, "structure": {"cell": {"a": 5.176, "c": 4.905}, "sites": [["Ca", "1a", 0, 0, 0], ["Ru", "2d", "1/3", "2/3", 0.5], ["O", "6k", 0.3714, 0, 0.2868]], "relaxed_in": "r²SCAN", "starting_structure": "a calculated one from the Alexandria database"}, "ground_state": {"method": "r²SCAN", "program": "dft", "energy_above_hull_meV_per_atom": 0, "magnetic_order": "antiferromagnetic"}, "notes_on_the_results": {"notes": ["In this calculation it is an insulator.", "All of one atom's couplings add up to: Ru +160 meV. In such a sum each counts as positive where it favours this order. The model fades them out between 7 and 14 Å, and each sum is of the faded ones, though the chief couplings are given whole. In the model, parallel spins lie 181 meV per spin above this order, with the structure held.", "In the model this order is stable against every small turn, so no spiral, canting or other order lies lower.", "The response is on a k-mesh of 108 points, with a smearing of 0.05 eV.", "Moments on 4d and 5d elements, here Ru, often shrink when they're turned far, which this model leaves out.", "The remaining notes are on the crystal's structure and ground state.", "Without a U, the gap in r²SCAN of a compound with moments on an open d shell can be several times too narrow.", "The ground state leaves out spin–orbit coupling, which is strong on Ru, and can change or remove the moments, and with them the order and any gap."]}, "run_times": {"this_property": ["r²SCAN single point (18 atoms, 75 k-points, spin-polarised, light settings): 12 s on 4 vCPUs (AMD EPYC).", "r²SCAN single point with exchange couplings (18 atoms, 108 k-points, spin-polarised): 3.1 min on 16 vCPUs (Intel Xeon).", "UppASD, classical Heisenberg Monte Carlo temperature scan with the model's ground state and spin waves (4 spins and 398 couplings per cell, supercells of some thousands of spins): 5.7 min on 2 vCPUs (AMD EPYC).", "Together these used 63 vCPU-minutes."]}}